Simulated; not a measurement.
{"formula": "Cu3N", "space_group": "Pm-3m", "property": "electronic permittivity and Born charges", "method": {"name": "HSE06 perturbation theory, with the ions held, on the structure from r²SCAN", "program": "dft", "known_error": "In our tests of HSE06 on 19 crystals without moments, the electronic permittivity was typically 2% from the measured one, and at worst 35% too low."}, "notes": ["The indices and the reflectance, at normal incidence, hold well below the gap and above the vibrations, and the polarisability is by Clausius and Mossotti's relation.", "Tensors have x along a and y in the plane of a and b, and a Born tensor is that of the atom at its site's listed position, with a row for each direction of the field.", "The structure's stability wasn't tested in HSE06."], "caution": "Some of these results are doubtful; see the notes after them.", "structure": {"cell": {"a": 3.787}, "sites": [["Cu", "3c", 0, 0.5, 0.5], ["N", "1b", 0.5, 0.5, 0.5]], "relaxed_in": "r²SCAN", "starting_structure": "a measured one from the Crystallography Open Database"}, "values": {"electronic_permittivity": 8.44, "refractive_index": 2.91, "principal_refractive_indices": [2.905, 2.905, 2.905], "birefringence": 0.0, "reflectance_below_the_gap": 0.238, "electronic_polarisability_Å3_per_formula_unit": 9.24, "electronic_permittivity_tensor": [[8.44, 0, 0], [0, 8.44, 0], [0, 0, 8.44]], "born_charges_e": [{"site": "Cu", "mean": 0.48, "tensor": [[1.4, 0, 0], [0, 0.02, 0], [0, 0, 0.02]]}, {"site": "N", "mean": -1.43}]}, "ground_state": {"method": "r²SCAN", "program": "dft", "energy_above_hull_meV_per_atom": 242, "magnetic_order": "none"}, "notes_on_the_results": {"notes": ["Where the gap without exact exchange is narrow or closed, as it is here, HSE06's electronic permittivity can be far off.", "The remaining notes are on the crystal's structure and ground state.", "Learned potentials relaxed some other structures of this formula and put them higher, and DFT didn't calculate them, so one may still be lower.", "In r²SCAN, a gap as narrow as this crystal's is often half the real one, or less."]}, "run_times": {"this_property": ["HSE06 single point (4 atoms, 128 k-points): 7 s on 16 vCPUs (Intel Xeon).", "HSE06 DFPT permittivity and Born charges with their ground state (4 atoms, 128 k-points, 360-point k-mesh for the field's response in a reduced basis, 4×4×4 k-mesh for the exact exchange in that response): 84 s on 16 vCPUs (AMD EPYC).", "Together these used 24 vCPU-minutes."]}}